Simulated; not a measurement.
{"formula": "Pr3Ga3Ge2O10S3", "space_group": "P-62c", "property": "relaxed structure and ground state", "method": {"name": "PBEsol", "program": "VASP 6.6.1", "in_general": "The crystal is relaxed with density functional theory in VASP, a plane-wave PAW code, using PBEsol, a GGA functional, with spin. DFT starts from a learned potential's guess (PET-MAD or PET-OMat) where that lies near the starting structure, and from the starting structure too where the guess goes far. A few collinear magnetic orders are tried wherever a moment survives, and the relaxation keeps the starting symmetry unless such an order lowers it. All this is at 0 K, for perfectly ordered crystals, without zero-point energy, spin–orbit coupling, a Hubbard U or long-range dispersion forces. VASP gives the energies, forces and stresses, and our own optimiser moves the atoms and the cell, with the stress corrected for the finite cutoff.", "caveats": ["Holding 4f in the core can leave false steps in formation energy against La and Lu, which keep it in the valence. We haven't measured them in PBEsol. A frozen 4f shell overstates the lanthanides' contraction. In our r²SCAN tests against measured cells, insulators' volumes were typically 2% too large with Pr or Nd and 1 to 2% too small with Dy to Tm, against 0.5% too large with Y, La or Lu.", "Pr's filled 4f level can really lie above the anions' bands, and narrow the gap greatly. Pr₂O₃'s measured optical gap is 3.9 eV (quoted by Boust et al., arXiv:2110.00400), while in our test HSE06 gave 5.3 with that shell frozen.", "The starting structure is from Yan et al., Dalton Transactions, 2025, doi:10.1039/d5dt01100k, with one misprinted coordinate corrected.", "Our PAW files hold the 4f electrons of Pr in the core, as those of a trivalent ion, so its 4f moments and levels are left out unless a method treats that shell by name."]}, "notes": ["Pr is calculated as trivalent, with its 4f electrons held in the core, so their moment and levels are left out."], "structure": {"cell": {"a": 10.054, "c": 7.363}, "sites": [["Pr", "6h", 0.0326, 0.3859, 0.25], ["Ga", "6g", 0.8087, 0, 0], ["Ge", "4f", "1/3", "2/3", 0.0051], ["O", "2c", "1/3", "2/3", 0.25], ["O", "6g", 0.1791, 0, 0], ["O", "12i", 0.1587, 0.5023, 0.538], ["S", "6h", 0.0207, 0.6902, 0.25]], "relaxed_in": "PBEsol", "starting_structure": "a measured one, from a paper's table", "before_relaxation": {"space_group": "P-62c", "cell": {"a": 10.092, "c": 7.425}, "sites": [["Pr", "6h", 0.0239, 0.3814, 0.25], ["Ga", "6g", 0.8094, 0, 0], ["Ge", "4f", "1/3", "2/3", 0.0114], ["O", "2c", "1/3", "2/3", 0.25], ["O", "6g", 0.1764, 0, 0], ["O", "12i", 0.16, 0.5033, 0.5342], ["S", "6h", 0.0163, 0.6903, 0.25]]}}, "values": {"volume_Å3_per_atom": 15.35, "density_g_per_cm3": 5.32, "formation_energy_eV_per_atom": -2.172, "band_gap_eV": 3.08, "magnetic_order_without_4f_moments": "none"}, "notes_on_the_results": {"notes": ["Relaxed Pr₃Ga₃Ge₂O₁₀S₃: space group P-62c, 42 atoms in the primitive cell, 15.35 Å³ per atom, 5.32 g/cm³", "Neighbours: Pr has 7 O at 2.35 to 2.93 Å and 2 S at 3.10 and 3.12 Å [1 more S at 3.89 Å]. Ga has 2 O at 1.86 Å (113° apart) and 2 S at 2.26 Å [GaO₂S₂ tetrahedron, angles 104 to 113°]. Ge has 4 O (3 at 1.74 and 1 at 1.80 Å) [GeO₄, with angles of 101 and 117°]. O1 has 2 Ge at 1.80 Å (180° apart) and 3 Pr at 2.93 Å. O2 has 2 Ga at 1.86 Å (127° apart) and 2 Pr at 2.67 Å. O3 has 1 Ge at 1.74 Å and 2 Pr at 2.35 and 2.45 Å. S has 2 Ga at 2.26 Å (109° apart) and 2 Pr at 3.10 and 3.12 Å. The shortest Ga–Ga distance is 3.33 Å, Pr–Ge 3.44 Å, Pr–Ga 3.59 Å, Ge–Ge 3.61 Å and Pr–Pr 3.73 Å.", "Formation energy: −2.172 eV per atom, from double hcp Pr (space group P6_3/mmc), α-Ga (space group Cmce), Ge (space group Fd-3m), O₂ molecules and orthorhombic S₈ (space group Fddd).", "Holding 4f in the core can leave false steps in formation energy against La and Lu, which keep it in the valence. We haven't measured them in PBEsol. A frozen 4f shell overstates the lanthanides' contraction. In our r²SCAN tests against measured cells, insulators' volumes were typically 2% too large with Pr or Nd and 1 to 2% too small with Dy to Tm, against 0.5% too large with Y, La or Lu. Pr's filled 4f level can really lie above the anions' bands, and narrow the gap greatly. Pr₂O₃'s measured optical gap is 3.9 eV (quoted by Boust et al., arXiv:2110.00400), while in our test HSE06 gave 5.3 with that shell frozen.", "Magnetism: no moments survive from a start with parallel spins. Pr's 4f moment is left out, since its 4f electrons are held in the core.", "Band gap (PBEsol): 3.08 eV. Whether it is direct is left open, since the calculated cell is nearly 2 copies of a smaller one, whose bands it folds together."]}, "run_times": {"this_calculation": ["The learned potential PET-OMat, first guess at the structure, which DFT may not use (42 atoms): 14 s on 4 vCPUs (AMD EPYC).", "VASP, PBEsol single point, 2 runs (42 atoms): 5.5 min (12 k-points, spin-polarised, light settings) and 6.4 min (36 k-points) on 32 vCPUs (AMD EPYC).", "The learned potential PET-OMat, finite-difference Hessian to precondition DFT's relaxation (42 atoms): 9 s on 4 vCPUs (AMD EPYC).", "VASP, PBEsol relaxation (42 atoms, 12 k-points, 3 steps): 6.3 min on 32 vCPUs (AMD EPYC).", "VASP, PBEsol single point with band energies (42 atoms, 3×3×3 k-mesh, bands at 36 k-points): 13 min on 32 vCPUs (AMD EPYC).", "Together these used 16 vCPU-hours."]}}